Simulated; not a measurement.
{"formula": "Sr2NiSn8", "space_group": "P4/mmm", "property": "Bader charges", "method": {"name": "r²SCAN, with Bader's analysis of the density", "program": "our DFT code", "known_error": "In our tests on over 100 crystals, our DFT code's and VASP's mean charges of an element differed by 0.01 e in the median, and by about 0.3 e at most, in perchlorates, where our DFT code's match a calculation with all the electrons."}, "notes": ["Sites are numbered by element in the order of the structure's list, and are given only where an element's atoms differ by 0.05 e or more.", "A Bader charge is not an oxidation state: in a salt it's usually smaller, and in an alloy it also counts how the atoms share the space.", "Our own script averages the atoms' charges, and gives any maximum of the density on a bond between two like atoms of a non-metal or metalloid to those atoms.", "Electrons between the atoms, as in an electride, count as an atom's unless the density has a maximum there.", "The values leave out spin–orbit coupling.", "The remaining notes are on the crystal's structure and ground state.", "r²SCAN puts grey tin, the reference for Sn, about 0.1 eV per atom too far below white tin, the metal (against the real difference in Mehl et al., arXiv:2010.07168). So a metal's formation energy can be about 0.1 eV too high for each Sn atom, as our fit to measured intermetallics also finds, with a wide scatter. That changes its energy above the hull only where elemental Sn is a competing phase."], "structure": {"cell": {"a": 4.752, "c": 12.717}, "sites": [["Sr", "2g", 0, 0, 0.3057], ["Ni", "1a", 0, 0, 0], ["Sn", "2e", 0, 0.5, 0.5], ["Sn", "2h", 0.5, 0.5, 0.31], ["Sn", "4i", 0, 0.5, 0.1157]], "relaxed_in": "r²SCAN", "starting_structure": "a calculated one from the Alexandria database"}, "values": {"mean_charges_e": {"Sr": 1.28, "Ni": -0.34, "Sn": -0.28}, "charges_of_unlike_sites_e": {"Sn1": -0.44, "Sn2": -0.39, "Sn3": -0.15}, "mean_basin_volumes_Å3": {"Sr": 18.5, "Ni": 15.8, "Sn": 29.3}}, "ground_state": {"method": "r²SCAN", "program": "our DFT code", "energy_above_hull_meV_per_atom": 115, "magnetic_order": "none"}, "run_times": {"this_property": ["Our DFT code, r²SCAN single point with Bader charges (11 atoms, 324 k-points): 56 s on 4 vCPUs (Intel Xeon)."]}}